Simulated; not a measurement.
{"formula": "CuIn2AsS2", "space_group": "I-4m2", "property": "orbital make-up of the electronic states", "method": {"name": "r²SCAN, with Löwdin's projections of the states", "program": "our DFT code", "known_error": "In our tests on 61 crystals, our DFT code and VASP agreed within 0.05 eV on a centre and 1 point on a share nine times in ten, but another choice of orbitals often changes a share by 10 to 60% of itself, and typically moves a centre by 0.1 eV, or by 0.3 for an early metal's d and 0.7 for a metal's p."}, "notes": ["Our DFT code projects the states on free atoms' orbitals, made orthogonal by Löwdin's method, and our own script averages over energy, so counts and shares are approximate.", "A shell's centre is the mean energy of the middle 80% of its filled states, over all its element's atoms, and its marks are the means around their 10% and 90% points. Its count includes its share of the bonds, so a formally empty shell has one too.", "Energies are from the Fermi level, and states are counted down to −12 eV, or −17 for In 5s, In 5p, As 4s, As 4p and S 3p. A shell may have gaps between its marks, so its centre is a mean and needn't be a level. Weight in a distant band can pull a mark far out, and the centre too.", "Densities of states are of both spins, and are converged to about 5%, except beside narrow peaks and in dips. Those at the Fermi level are averaged over about 0.1 eV, so beside a steep edge they take in its tail.", "The rest of the states lies in shells that aren't named, such as most elements' outer s, or in no orbital, as between the atoms. Most metals' empty p shells aren't projected on, so their neighbours' counts and shares take in part of that weight.", "These states are calculated without spin–orbit coupling, which would split In 5p.", "The remaining notes are on the crystal's structure and ground state.", "r²SCAN puts Cu's and Ag's filled d levels too high, so such a compound's gap is typically 0.6 to 1.1 eV too narrow, and can close."], "structure": {"cell": {"a": 4.098, "c": 16.815}, "sites": [["Cu", "2a", 0, 0, 0], ["In", "4e", 0, 0, 0.345], ["As", "2c", 0, 0.5, 0.25], ["S", "4f", 0, 0.5, 0.5676]], "relaxed_in": "r²SCAN", "starting_structure": "a calculated one, made by putting other elements into a structure from the Materials Project or the Crystallography Open Database and relaxing it with the learned potential PET-OMat"}, "values": {"filled_shells": {"Cu 3d": {"electrons_per_atom": 9.8, "centre_eV": -1.61, "lower_mark_eV": -3.7, "upper_mark_eV": -0.6}, "In 5s": {"electrons_per_atom": 1.0, "centre_eV": -6.72, "lower_mark_eV": -12.6, "upper_mark_eV": -3.5}, "In 5p": {"electrons_per_atom": 1.6, "centre_eV": null, "lower_mark_eV": null, "upper_mark_eV": -1.8}, "As 4s": {"electrons_per_atom": 1.5, "centre_eV": -11.18, "lower_mark_eV": -13.1, "upper_mark_eV": -7.2}, "As 4p": {"electrons_per_atom": 3.8, "centre_eV": -3.17, "lower_mark_eV": -6.4, "upper_mark_eV": -1.3}, "S 3p": {"electrons_per_atom": 4.7, "centre_eV": -3.98, "lower_mark_eV": -6.0, "upper_mark_eV": -1.3}}, "states_at_the_fermi_level_per_eV_per_atom": 0.004, "mean_states_per_eV_per_atom_in_ranges_from_the_fermi_level": {"−1.5 to 0 eV": 0.74, "−0.3 to 0 eV": 0.23, "0 to 0.3 eV": 0.002, "0 to 1.5 eV": 0.079}, "shares_at_the_fermi_level_percent": {"Cu 3d": 49, "S 3p": 34, "As 4p": 11, "In 5s": 1, "In 5p": 1, "the rest": 4}, "states_at_the_fermi_level_per_eV_per_atom_of_its_element": {"Cu 3d": 0.012, "In 5s": 0.0, "In 5p": 0.0, "As 4s": 0.0, "As 4p": 0.003, "S 3p": 0.004}}, "ground_state": {"method": "r²SCAN", "program": "our DFT code", "energy_above_hull_meV_per_atom": 34, "magnetic_order": "none"}, "notes_on_the_results": {"notes": ["Part of In 5p lies far down, among the s bands, which pull its lower mark down to −13.1 eV, and can pull its centre too, which comes out at −5.63 eV, so neither is given as a value.", "Within 1.5 eV of the Fermi level the density of states, per eV and atom and averaged over about 0.1 eV, is highest (1.95) at the lower end of that range. Within 1.5 eV of the Fermi level it is lowest (0.002) at +0.10 eV."]}, "run_times": {"this_property": ["Our DFT code, r²SCAN single point with density of states (6 atoms, 9×9×9 k-mesh, 17×17×17 k-mesh for the density of states): 23 s on 16 vCPUs (AMD EPYC)."]}}